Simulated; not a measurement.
{"material": "amorphous Si₈₀B₂₀ oxynitride with 69% N", "family": "silicate glasses and oxynitrides", "design": {"base": "Si", "second": "B", "second_percent": 20, "third": null, "third_percent": 0, "fourth": null, "fourth_percent": 0, "nitrogen": 69}, "nominal_atomic_percent": {"B": 8.29, "N": 40.4, "O": 18.15, "Si": 33.16}, "method": "One cell of this glass, which learned potentials quenched from the melt and DFT then relaxed. One cell's values scatter about the glass's. Springs kept the hot anions from pairing. So fast a quench leaves more disorder than a real glass has, and the composition may really crystallise or unmix. VASP then calculated the cells in r²SCAN+rVV10 at one k-point, without spin. A cell counts as relaxed if no force is over 0.15 eV/Å. A learned potential proposes how the ions follow a strain or a field, and directions in which it slides are pinned. That can leave one cell's modulus a fifth too high. The moduli are Voigt's averages, an upper bound. Neighbours are counted within 1.32 times the cation's usual distance to its three nearest anions, and their means are over the cations. The mean bond length averages each kind of bond's median. The formation energy is from the elements' crystals and molecules, whose runs had their own cutoff and k-meshes, with no correction. The electrons' responses are plain r²SCAN's. The spectrum is of independent electrons on a finer mesh, with the empty bands raised by HSE06's shift. Tauc's line is fitted where α is 30,000 to 200,000 per cm, and no gap is given where it ends well below the cells' lowest transitions. The index is at 633 nm, from ε∞ in a finite field, with that spectrum's dispersion.", "check_against_measurements": {"summary": "Against measurements on dense films and bulk glasses of oxides and oxynitrides, this method's mean error, and its root-mean-square error in a change, were: density 1% low and 5% (45 cases); Young's modulus 18% low and 21% (29 cases); index 1% high and 3% (34 cases); dielectric constant κ 3% low and 37% (76 cases); Tauc gap 13% low and 23% (31 cases, and 1 with no value). Over amorphous materials of all sorts, they were 1% high and 2% for 50 bond lengths, and 1% high and 13% for 53 coordination numbers. No formation energy or thermal conductivity was compared.", "properties": {"density": {"bar": "met", "least_change_taken_as_resolved": "12%"}, "Young's modulus": {"bar": "missed, with an error in a change of 21% (23% among films), against a bar of 11% and 64% for predicting no change", "least_change_taken_as_resolved": "26%"}, "refractive index": {"bar": "missed, with an error in a change of 4.1% among films, against a bar of 3.5% and 19% for predicting no change", "least_change_taken_as_resolved": "7%"}, "dielectric constant κ": {"bar": "missed, with an error in a change of 37% (45% among films), against a bar of 15% and 90% for predicting no change", "least_change_taken_as_resolved": "57%"}, "Tauc gap": {"bar": "missed, with an error in a change of 23%, against a bar of 9% and 39% for predicting no change", "least_change_taken_as_resolved": "26%"}, "mean bond length": {"bar": "missed, with an error in a change of 2.7% among films, against a bar of 2% and 22% for predicting no change", "least_change_taken_as_resolved": "4%"}, "mean coordination number": {"bar": "missed, with an error in a change of 13% (15% among films), against a bar of 10% and 69% for predicting no change", "least_change_taken_as_resolved": "17%"}}}, "caution": "Some of these results are doubtful; see the notes after them.", "atoms_in_the_cell": {"B": 8, "N": 40, "O": 18, "Si": 33}, "density_g_per_cm3": 2.776, "youngs_modulus_gpa": 186.431, "mean_coordination": 3.805, "mean_bond_length_angstrom": 1.669, "formation_energy_ev_per_atom": -1.535, "static_dielectric_constant": 6.767, "refractive_index": 1.867, "tauc_gap_ev": 4.878, "bulk_modulus_gpa": 115.593, "shear_modulus_gpa": 75.711, "electronic_dielectric_constant": 3.401, "hse06_gap_between_levels_at_gamma_ev": 4.626, "failures": [], "structure_from_the_learned_potential": {"cubic_cell_side_angstrom": 10.363, "positions_angstrom": {"B": [[8.691, 5.687, 6.876], [2.159, 10.303, 9.52], [6.591, 6.212, 2.128], [7.038, 6.442, 6.469], [6.375, 2.088, 10.027], [1.896, 7.524, 2.461], [9.086, 1.007, 7.587], [8.426, 5.278, 0.574]], "N": [[1.29, 6.339, 1.798], [1.851, 7.673, 3.924], [5.675, 7.018, 1.331], [6.683, 8.34, 9.183], [5.39, 3.842, 2.279], [4.523, 7.701, 3.722], [9.864, 1.615, 0.889], [5.421, 9.86, 7.259], [3.879, 2.113, 7.725], [3.54, 5.063, 0.204], [2.046, 0.733, 0.369], [9.636, 7.86, 8.67], [6.093, 0.91, 9.201], [0.816, 9.861, 9.27], [8.327, 6.631, 5.784], [1.623, 5.824, 8.656], [9.947, 5.375, 7.38], [8.087, 8.447, 0.76], [7.386, 5.134, 1.526], [9.617, 5.045, 3.79], [4.304, 4.977, 7.8], [9.694, 4.712, 1.001], [1.63, 3.397, 1.472], [9.379, 7.342, 2.914], [8.491, 10.153, 8.053], [1.556, 3.494, 6.937], [7.153, 2.17, 0.847], [8.273, 10.289, 2.686], [2.079, 1.081, 5.536], [5.747, 6.919, 6.122], [6.914, 6.488, 3.521], [7.139, 1.073, 5.381], [2.982, 6.348, 5.719], [3.235, 5.17, 3.065], [3.379, 10.01, 8.787], [8.215, 2.737, 2.953], [0.796, 8.109, 6.822], [5.65, 3.341, 9.65], [6.809, 9.085, 4.773], [0.05, 0.704, 7.127]], "O": [[6.083, 3.095, 6.926], [4.526, 0.292, 4.699], [5.252, 9.382, 1.274], [8.06, 3.71, 5.392], [8.255, 6.039, 9.845], [0.327, 3.364, 9.317], [8.47, 2.225, 7.481], [3.842, 2.731, 4.306], [7.409, 5.559, 7.467], [3.236, 8.831, 6.265], [3.822, 7.39, 8.577], [2.61, 1.047, 2.856], [9.672, 10.187, 4.836], [10.207, 2.354, 4.697], [2.922, 8.076, 1.688], [3.975, 2.339, 0.868], [0.141, 9.377, 1.523], [4.984, 4.781, 5.012]], "Si": [[4.471, 5.732, 6.264], [7.047, 3.525, 1.978], [7.422, 2.523, 6.279], [6.02, 7.574, 4.512], [4.606, 0.728, 8.358], [0.149, 3.277, 0.562], [10.128, 5.822, 2.329], [5.001, 3.461, 8.054], [2.032, 7.846, 5.689], [2.38, 5.009, 1.556], [8.294, 7.637, 9.599], [0.773, 4.353, 8.085], [3.913, 8.77, 7.723], [8.412, 1.437, 1.824], [2.387, 2.158, 6.864], [9.135, 3.461, 4.186], [4.668, 3.795, 0.629], [3.216, 6.579, 4.048], [5.844, 10.284, 5.553], [8.071, 10.271, 4.41], [0.383, 6.813, 7.909], [6.874, 9.88, 8.465], [0.315, 0.996, 5.48], [6.383, 8.398, 0.55], [3.3, 5.838, 8.962], [8.552, 6.392, 4.119], [2.558, 1.885, 1.444], [4.514, 8.099, 2.056], [0.43, 0.21, 0.446], [10.221, 9.363, 7.906], [3.265, 1.234, 4.312], [9.075, 8.819, 2.071], [4.421, 4.081, 3.66]]}}, "structure_relaxed_by_dft": {"cubic_cell_side_angstrom": 10.365, "positions_angstrom": {"B": [[8.679, 5.68, 6.881], [2.163, 10.307, 9.521], [6.583, 6.202, 2.134], [7.024, 6.448, 6.476], [6.384, 2.089, 10.035], [1.876, 7.538, 2.454], [9.084, 1.009, 7.589], [8.423, 5.268, 0.577]], "N": [[1.292, 6.333, 1.801], [1.843, 7.678, 3.92], [5.673, 7.022, 1.337], [6.679, 8.33, 9.172], [5.394, 3.85, 2.294], [4.524, 7.714, 3.713], [9.869, 1.603, 0.889], [5.422, 9.87, 7.259], [3.884, 2.129, 7.739], [3.541, 5.064, 0.198], [2.056, 0.728, 0.376], [9.628, 7.858, 8.659], [6.102, 0.912, 9.208], [0.817, 9.858, 9.271], [8.32, 6.629, 5.792], [1.618, 5.82, 8.648], [9.938, 5.367, 7.379], [8.081, 8.463, 0.751], [7.389, 5.129, 1.536], [9.621, 5.046, 3.796], [4.305, 4.987, 7.807], [9.696, 4.701, 1.0], [1.628, 3.389, 1.469], [9.373, 7.335, 2.907], [8.486, 10.149, 8.04], [1.554, 3.498, 6.923], [7.157, 2.171, 0.86], [8.279, 10.285, 2.688], [2.088, 1.085, 5.537], [5.739, 6.937, 6.126], [6.911, 6.48, 3.528], [7.152, 1.081, 5.389], [2.984, 6.356, 5.711], [3.231, 5.16, 3.067], [3.381, 10.02, 8.783], [8.225, 2.729, 2.968], [0.784, 8.108, 6.816], [5.667, 3.344, 9.653], [6.817, 9.091, 4.776], [0.044, 0.703, 7.127]], "O": [[6.08, 3.1, 6.92], [4.542, 0.299, 4.696], [5.25, 9.393, 1.253], [8.08, 3.713, 5.406], [8.258, 6.044, 9.859], [0.335, 3.341, 9.305], [8.466, 2.23, 7.504], [3.848, 2.732, 4.332], [7.392, 5.552, 7.473], [3.23, 8.839, 6.264], [3.805, 7.399, 8.572], [2.619, 1.047, 2.857], [9.686, 10.191, 4.829], [10.227, 2.354, 4.697], [2.919, 8.091, 1.69], [3.984, 2.354, 0.879], [0.147, 9.363, 1.52], [4.985, 4.79, 5.02]], "Si": [[4.468, 5.743, 6.27], [7.053, 3.522, 2.0], [7.428, 2.532, 6.294], [6.018, 7.579, 4.512], [4.612, 0.739, 8.367], [0.149, 3.266, 0.551], [10.129, 5.812, 2.327], [5.01, 3.473, 8.06], [2.027, 7.846, 5.683], [2.378, 5.006, 1.551], [8.29, 7.636, 9.596], [0.768, 4.347, 8.078], [3.907, 8.779, 7.722], [8.419, 1.433, 1.83], [2.406, 2.175, 6.855], [9.15, 3.46, 4.196], [4.686, 3.807, 0.629], [3.217, 6.58, 4.037], [5.856, 10.292, 5.557], [8.081, 10.277, 4.409], [0.376, 6.809, 7.901], [6.875, 9.876, 8.469], [0.325, 0.998, 5.49], [6.377, 8.387, 0.535], [3.295, 5.843, 8.964], [8.548, 6.389, 4.124], [2.567, 1.885, 1.442], [4.512, 8.112, 2.049], [0.442, 0.2, 0.446], [10.219, 9.361, 7.906], [3.272, 1.232, 4.313], [9.073, 8.816, 2.066], [4.418, 4.084, 3.671]]}}, "notes_on_the_results": {"known_limit": "Over the 6 cells of amorphous Si₈₀B₂₀ oxynitride with 69% N, 3 of the 49 B atoms have only two neighbours. The learned potential's fast quench often leaves such atoms, so boron's coordination here, and the properties that depend on it, needn't be a real glass's."}, "run_times": ["melt and quench on the learned potential PET-MAD-S 1.6 (with VASP's single points, to correct its pressure), 6 runs (99 to 101 atoms): 4,828 to 7,001 s each on 4 vCPUs (AMD EPYC).", "r²SCAN+rVV10 relaxation in VASP, 6 runs (99 to 101 atoms): 240 to 465 s each on 16 vCPUs (AMD EPYC).", "r²SCAN response to a field in VASP, 4 runs (99 to 101 atoms): 711 to 1,186 s each on 16 vCPUs (AMD EPYC).", "r²SCAN+rVV10 force constants in VASP, 4 runs (99 to 101 atoms): 324 to 720 s each on 16 vCPUs (AMD EPYC, Intel Xeon).", "r²SCAN+rVV10 elastic constants in VASP, 6 runs (99 to 101 atoms): 525 to 801 s each on 16 vCPUs (AMD EPYC, Intel Xeon).", "HSE06 levels in VASP, 4 runs (99 to 101 atoms): 52 to 141 s each on 16 vCPUs (AMD EPYC).", "r²SCAN optical spectrum in VASP, 4 runs (99 to 101 atoms): 275 to 393 s each on 16 vCPUs (AMD EPYC, Intel Xeon)."]}